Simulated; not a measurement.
{"formula": "LaCrF7", "space_group": "P2_1/c", "property": "band gap and magnetic moments under pressure", "method": {"name": "r²SCAN+U (U = 1 eV on Cr), from cells of slightly less and more volume with the shape and atoms relaxed, at 0 K", "program": "dft", "known_error": "In our tests of r²SCAN on nine mostly stiff crystals without moments, the gap's dE/d ln V was on average 1.0 eV from the measured one and its dE/dP 7 meV per GPa, though a soft crystal's error per GPa can be many times that, and those tests say nothing of a magnet's slopes."}, "notes": ["The remaining notes are on the crystal's structure and ground state.", "In our tests on five chlorides and bromides, the gap in r²SCAN with a U was up to 1.5 eV too narrow. We have tested no fluoride, whose gap may be several eV too narrow.", "r²SCAN+U can choose the wrong magnetic order, or give one to a crystal that really has none."], "caution": "Some of these results are doubtful; see the notes after them.", "structure": {"cell": {"a": 9.136, "b": 5.559, "c": 12.091, "beta": 118.16}, "sites": [["La", "4e", 0.1922, 0.2323, 0.2636], ["Cr", "4e", 0.2761, 0.7445, 0.0423], ["F", "4e", 0.034, 0.6165, 0.7227], ["F", "4e", 0.0527, 0.7363, 0.9545], ["F", "4e", 0.2638, 0.5627, 0.1627], ["F", "4e", 0.2683, 0.0208, 0.1263], ["F", "4e", 0.2882, 0.574, 0.4234], ["F", "4e", 0.2879, 0.0345, 0.4608], ["F", "4e", 0.4998, 0.7438, 0.1338]], "relaxed_in": "r²SCAN+U (U = 1 eV on Cr)", "starting_structure": "a guess, made by putting other elements into another crystal's structure, and relaxing or resizing it with learned potentials"}, "values": {"gap_slope_with_pressure_meV_per_GPa": -9.0, "gap_slope_with_log_volume_eV": 0.34, "least_direct_gap_slope_with_log_volume_eV": 0.34, "log_moment_slope_with_log_volume": 0.08, "hydrostatic_bulk_modulus_GPa": 37.8}, "ground_state": {"method": "r²SCAN+U", "program": "dft", "energy_above_hull_meV_per_atom": 0, "band_gap_eV": 1.17, "magnetic_order": "ferromagnetic", "kind_of_order_is_decided_in_this_method": false}, "notes_on_the_results": {"notes": ["With 2% less and more volume (steps of 0.02 in ln V), and the shape and atoms relaxed, in the same magnetic order, the pressure changes by +0.78 and −0.73 GPa, which is a bulk modulus of 37.8 GPa. Each 1% of volume changes a by 0.12%, b by 0.69% and c by 0.11%, and the angles too.", "The r²SCAN+U gap changes by −7 meV when squeezed and by +7 meV when stretched, so dE/d ln V is 0.34 eV and dE/dP is −9.0 meV per GPa.", "The gap stays direct, so the least direct gap has nearly the same slope.", "The integral of the spin density's size, which is 0.25 μB per atom, changes by −0.15% when squeezed and by +0.16% when stretched, so d ln m/d ln V is 0.08. The net moment doesn't change.", "A slope of under 1 eV in the volume is within the method's error, so even its sign is unsure.", "The remaining notes are on the crystal's structure and ground state.", "The magnetic order is undecided, since the lowest states are too close to rank with confidence.", "The gap depends on the order: in r²SCAN+U and on the same k-points, another state, with opposed spins and no net moment, has a gap that is 0.09 eV wider."]}, "run_times": {"this_property": ["r²SCAN+U relaxation in a fixed cell, 7 runs (36 atoms, 72 k-points, spin-polarised): from 49 s (3 steps) to 99 s (7 steps) on 16 vCPUs (AMD EPYC), summing to 8.5 min.", "r²SCAN+U single point with band energies, 3 runs (36 atoms, 72 k-points, spin-polarised): from 67 s (bands at 35 k-points) to 3.3 min (bands at 32 k-points) on 16 vCPUs (Intel Xeon), summing to 5.7 min.", "Together these used 3.8 vCPU-hours."]}}